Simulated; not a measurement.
{"material": "amorphous SiO₂/largely crystalline HfO₂ with an oxide layer of 75% Dy and 25% B", "family": "dipole layers between amorphous silica and largely crystalline hafnia", "design": {"dopant": "Dy", "codopant": "B", "share": 25}, "added_cations_1e14_per_cm2": {"B": 1.81, "Dy": 5.44}, "method": "Learned potentials made this structure. NEP89 quenched the two films, and PET-MAD relaxed them, and then, with every mass set to 25 u, melted the middle of the stack at 5000 K, held it at 3200 K for 4.5 ps, cooled it to 1400 K in 9 ps and then to 100 K, and relaxed it. r²SCAN in our DFT code at 500 eV (PAW, Γ point, dipole correction) then relaxed it for up to 12 steps, towards 0.12 eV/Å. Atoms tagged 0 stayed where the potentials put them, and those tagged 2 moved as one body. The undoped stacks' and crystalline oxides' values were calculated beforehand in our DFT code, with the same PAW files. A threshold shift is the vacuum step of a blank, which is the same stack with a layer of HfO₂, less this stack's. The learned potential is poor for open 4f shells, so it melted Y in place of Dy, and only the DFT relaxation tells the two apart. There Dy is trivalent, with its 4f electrons held in the core, so their levels are left out of the gap.", "check_against_measurements": "This method missed its check: for six elements, differences between mean shifts were 0.32 V off, where 0.25 was allowed and predicting no change gives 0.44. That supports a large change's direction, and not its size. The other quantities are unchecked. No measured shift was compared for B. Measured with Dy alone, in other stacks: about −0.25 V from a 1 nm cap, of which an unknown share reached the interface (Van Elshocht et al., Journal of Vacuum Science and Technology B 27, 209, 2009).", "limits": "There is no silicon channel, gate metal or fixed charge, and the layer was put at the interface by hand. The potentials have no explicit long-range electrostatics. PET-MAD's energies favour large dipoles more than r²SCAN's do, so it probably exaggerates differences between layers. The slab's free faces can set its gap. The melt's height is fixed by an assumed volume for each oxide, which the added thickness mostly repeats.", "note": "This is one small glass. Its step scatters from glass to glass by 0.6 to 1.2 V, depending on the layer, so only the mean of many is a prediction. A state's shares are as our DFT code divides it among the atoms, and another division would give other shares.", "caution": "Some of these results are doubtful; see the notes after them.", "zero_of_the_shifts": "The blank only adds HfO₂ to HfO₂, which should shift nothing, yet its vacuum step lies 0.26 ± 0.05 V from that of the stack with no layer, for an unknown cause. So the zero of these shifts is unsure by about that much, and those from the blank were mostly more negative than the measured ones. This layer's mean shift is negative from the blank and positive from the stack with no layer, so the calculation doesn't show which way it moves a threshold.", "threshold_shift_of_all_cells_V": {"mean": -0.259, "standard_error": 0.069, "cells": 128, "mean_from_the_stack_with_no_layer": 0.006}, "r2SCAN": {"vacuum_step_hafnia_less_silica_eV": -2.19, "slab_gap_eV": 3.764, "highest_filled_state_shares": {"Si": 0.02, "O": 0.95, "Hf": 0.0, "Dy": 0.02, "B": 0.0}, "lowest_empty_state_shares": {"Si": 0.0, "O": 0.4, "Hf": 0.6, "Dy": 0.0, "B": 0.0}, "threshold_shift_V": 0.794, "largest_force_left_eV_per_angstrom": 0.289, "dopants": {"B": {"effective_coordination_number": 2.95, "oxygen_bond_angstrom": 1.37, "share_of_its_oxygens_on_Si": 0.33, "share_of_its_oxygens_on_Hf": 0.33}, "Dy": {"effective_coordination_number": 4.74, "oxygen_bond_angstrom": 2.229, "share_of_its_oxygens_on_Si": 0.52, "share_of_its_oxygens_on_Hf": 0.55}}, "Si_O_Si_bridges": 40, "oxygens_on_one_Si": 16, "O_O_bonds": 0}, "structure_from_the_learned_potentials": {"cell_angstrom": [10.5, 10.5, 29.0], "elements": "Si O O Si O O O O O O O O O O Si O O O O Si O Si O Si O O O Si O O Si O Si Si O O O O O Si O O Si Si Si Si Si O O O O O O Si Si O O O Si Si Si Si O O O O O O Si Si O O O O Hf O O Hf Hf O O Hf O O O O O Hf Hf O O Hf Hf O O Hf O O O O O Hf O O O Hf Hf Hf O O Hf O O O Hf O O O O O O O O Hf O Hf Hf Hf Hf O O O O O O O O Hf Hf Hf Hf O O O Dy O O Dy O O O O Dy Dy O O O B Dy O B Dy O O", "tags": "10011111001101001000000010101101100110010001010000011001001111001111100122122122222111111222112121112121222112121222112211221121211122121222111111111111111111111111", "positions_angstrom": [[6.197, 5.826, 9.844], [6.033, 1.217, 6.332], [3.886, 8.082, 8.648], [0.376, 5.604, 13.135], [5.746, 3.008, 15.734], [5.269, 9.354, 15.916], [1.709, 1.685, 14.213], [7.741, 5.321, 10.204], [4.447, 2.524, 8.058], [1.002, 2.716, 5.295], [1.682, 6.494, 12.529], [10.457, 2.93, 16.321], [8.086, 0.843, 8.017], [1.578, 8.019, 9.813], [3.244, 1.565, 8.588], [6.092, 9.52, 7.864], [2.385, 10.218, 16.134], [9.304, 9.105, 8.066], [6.905, 5.936, 6.06], [1.547, 9.244, 5.898], [5.449, 5.414, 8.31], [9.769, 4.477, 8.527], [0.288, 3.91, 7.427], [2.596, 6.413, 6.022], [9.36, 0.46, 16.514], [10.462, 9.365, 5.619], [7.945, 9.757, 10.201], [6.982, 0.121, 7.034], [6.474, 4.87, 13.426], [9.756, 5.106, 12.096], [2.14, 1.703, 5.91], [10.218, 6.862, 13.988], [5.252, 4.405, 12.463], [4.805, 9.402, 8.835], [7.857, 9.764, 5.966], [10.286, 5.536, 9.652], [3.92, 5.203, 13.122], [8.753, 5.523, 7.837], [1.642, 5.239, 5.424], [0.502, 1.941, 10.131], [5.622, 3.816, 6.159], [9.032, 7.354, 6.003], [8.516, 5.862, 6.273], [9.458, 1.83, 15.607], [4.952, 2.414, 6.508], [2.799, 1.047, 15.221], [9.152, 8.893, 6.431], [4.192, 6.049, 6.002], [2.104, 0.169, 5.358], [2.278, 7.878, 5.316], [9.487, 4.816, 5.412], [2.199, 1.87, 9.881], [10.256, 0.5, 9.709], [5.515, 5.344, 6.675], [2.284, 7.912, 8.399], [5.315, 9.746, 10.344], [2.138, 6.531, 7.576], [2.01, 1.713, 7.546], [8.913, 10.342, 9.046], [3.089, 6.533, 13.481], [0.542, 1.191, 13.152], [9.173, 5.925, 10.781], [3.814, 0.082, 8.426], [1.738, 9.137, 7.502], [9.212, 7.472, 11.161], [0.455, 2.049, 11.762], [5.292, 5.055, 10.935], [9.708, 1.537, 14.052], [6.684, 8.926, 10.878], [0.465, 4.179, 5.837], [3.65, 2.209, 5.56], [6.632, 9.274, 12.435], [7.278, 10.069, 23.639], [2.03, 3.058, 23.656], [7.606, 8.356, 19.58], [2.03, 10.063, 23.644], [4.473, 6.555, 23.705], [10.131, 6.586, 18.324], [5.902, 3.058, 22.165], [9.717, 3.062, 23.702], [7.277, 3.066, 23.632], [0.657, 10.064, 22.172], [9.719, 6.565, 23.696], [3.682, 8.044, 13.403], [0.088, 6.27, 16.27], [3.264, 10.141, 19.429], [5.754, 6.622, 16.162], [4.963, 6.498, 18.082], [7.456, 4.783, 19.529], [2.03, 6.565, 23.655], [4.473, 3.053, 23.7], [0.659, 3.065, 22.181], [10.233, 3.207, 18.325], [0.941, 3.146, 20.067], [10.042, 4.813, 21.887], [2.301, 8.256, 19.468], [2.066, 8.311, 21.693], [5.846, 1.441, 18.04], [3.596, 8.066, 17.65], [8.873, 8.27, 17.787], [7.314, 8.313, 21.688], [3.53, 8.706, 15.34], [10.041, 8.314, 21.881], [3.374, 2.836, 19.184], [2.069, 4.816, 21.7], [8.572, 8.314, 23.27], [3.322, 1.306, 23.278], [7.153, 1.353, 19.618], [3.476, 6.512, 19.664], [7.316, 4.821, 21.683], [4.724, 3.096, 17.527], [4.473, 10.056, 23.703], [1.047, 4.806, 18.099], [9.719, 10.064, 23.695], [8.569, 1.313, 23.267], [7.313, 1.314, 21.681], [3.237, 2.265, 16.278], [0.944, 6.547, 19.978], [10.041, 1.316, 21.883], [4.786, 1.306, 21.881], [6.154, 6.457, 19.9], [8.682, 6.636, 19.797], [4.791, 4.81, 21.89], [3.322, 8.305, 23.278], [6.186, 3.128, 20.108], [2.44, 4.77, 19.552], [8.569, 4.813, 23.27], [10.161, 10.004, 18.152], [5.903, 10.059, 22.17], [0.678, 1.317, 18.26], [6.684, 1.02, 14.661], [0.876, 8.333, 18.067], [2.066, 1.318, 21.693], [4.79, 8.307, 21.887], [0.825, 9.993, 20.046], [7.279, 6.564, 23.649], [5.135, 2.791, 12.431], [0.66, 6.564, 22.178], [5.908, 6.56, 22.175], [3.325, 4.806, 23.283], [2.099, 1.267, 19.652], [8.579, 10.26, 19.373], [2.752, 6.575, 15.111], [8.597, 2.733, 19.351], [7.157, 8.325, 16.037], [6.352, 7.45, 10.161], [3.613, 4.892, 17.613], [4.883, 9.946, 18.038], [6.16, 4.643, 17.932], [3.843, 0.237, 14.256], [0.683, 10.14, 12.814], [8.955, 4.859, 18.084], [6.963, 4.935, 15.436], [5.486, 0.672, 12.906], [0.943, 4.464, 14.054], [6.288, 8.259, 18.096], [9.957, 3.05, 9.477], [6.767, 2.137, 15.35], [0.581, 8.408, 11.576], [6.132, 10.032, 20.04], [9.754, 6.611, 15.25], [1.808, 4.671, 15.936], [8.4, 6.644, 15.448], [8.02, 2.679, 15.74]]}, "structure_after_r2SCAN": {"cell_angstrom": [10.5, 10.5, 29.0], "elements": "Si O O Si O O O O O O O O O O Si O O O O Si O Si O Si O O O Si O O Si O Si Si O O O O O Si O O Si Si Si Si Si O O O O O O Si Si O O O Si Si Si Si O O O O O O Si Si O O O O Hf O O Hf Hf O O Hf O O O O O Hf Hf O O Hf Hf O O Hf O O O O O Hf O O O Hf Hf Hf O O Hf O O O Hf O O O O O O O O Hf O Hf Hf Hf Hf O O O O O O O O Hf Hf Hf Hf O O O Dy O O Dy O O O O Dy Dy O O O B Dy O B Dy O O", "tags": "10011111001101001000000010101101100110010001010000011001001111001111100122122122222111111222112121112121222112121222112211221121211122121222111111111111111111111111", "positions_angstrom": [[6.062, 5.72, 9.793], [6.033, 1.217, 6.332], [3.886, 8.082, 8.648], [0.17, 5.275, 12.709], [5.345, 2.73, 15.267], [4.788, 8.941, 15.147], [1.434, 1.547, 14.197], [7.568, 5.16, 10.062], [4.447, 2.524, 8.058], [1.002, 2.716, 5.295], [1.507, 5.927, 11.973], [10.029, 2.619, 15.774], [8.086, 0.843, 8.017], [1.54, 7.998, 9.796], [3.244, 1.565, 8.588], [6.092, 9.52, 7.864], [1.815, 9.677, 15.574], [9.304, 9.105, 8.066], [6.905, 5.936, 6.06], [1.547, 9.244, 5.898], [5.449, 5.414, 8.31], [9.769, 4.477, 8.527], [0.288, 3.91, 7.427], [2.596, 6.413, 6.022], [8.977, 0.114, 15.952], [10.462, 9.365, 5.619], [7.931, 9.695, 10.23], [6.982, 0.121, 7.034], [6.361, 4.38, 13.017], [9.318, 4.913, 11.949], [2.14, 1.703, 5.91], [10.268, 6.717, 13.507], [5.06, 4.005, 12.151], [4.805, 9.402, 8.835], [7.857, 9.764, 5.966], [10.179, 5.554, 9.688], [3.723, 4.715, 12.874], [8.753, 5.523, 7.837], [1.642, 5.239, 5.424], [0.505, 1.918, 10.053], [5.622, 3.816, 6.159], [9.032, 7.354, 6.003], [8.516, 5.862, 6.273], [9.052, 1.499, 15.098], [4.952, 2.414, 6.508], [2.484, 0.559, 14.952], [9.152, 8.893, 6.431], [4.192, 6.049, 6.002], [2.104, 0.169, 5.358], [2.278, 7.878, 5.316], [9.487, 4.816, 5.412], [2.204, 1.857, 9.862], [10.229, 0.499, 9.663], [5.515, 5.344, 6.675], [2.284, 7.912, 8.399], [5.365, 9.641, 10.384], [2.138, 6.531, 7.576], [2.01, 1.713, 7.546], [8.885, 10.325, 9.05], [2.85, 6.058, 12.969], [0.418, 1.034, 12.943], [8.905, 5.846, 10.677], [3.814, 0.082, 8.426], [1.738, 9.137, 7.502], [8.901, 7.395, 11.078], [0.488, 2.018, 11.671], [5.088, 4.897, 10.763], [9.415, 1.213, 13.57], [6.76, 8.705, 10.884], [0.465, 4.179, 5.837], [3.65, 2.209, 5.56], [6.588, 8.835, 12.5], [7.008, 9.708, 22.913], [1.76, 2.696, 22.931], [7.305, 7.999, 18.795], [1.76, 9.701, 22.919], [4.204, 6.194, 22.98], [9.874, 6.254, 17.7], [5.633, 2.697, 21.439], [9.448, 2.7, 22.977], [7.008, 2.704, 22.907], [0.388, 9.702, 21.447], [9.449, 6.204, 22.971], [3.288, 7.616, 12.821], [-0.194, 5.888, 15.691], [3.059, 9.774, 18.701], [5.487, 6.279, 15.378], [4.753, 6.216, 17.312], [7.248, 4.481, 18.847], [1.76, 6.204, 22.929], [4.204, 2.691, 22.975], [0.39, 2.703, 21.456], [9.959, 2.868, 17.745], [0.704, 2.766, 19.396], [9.773, 4.451, 21.161], [2.089, 7.912, 18.777], [1.796, 7.949, 20.967], [5.865, 1.028, 17.299], [3.332, 7.704, 16.931], [8.695, 7.905, 17.205], [7.045, 7.951, 20.962], [3.025, 8.241, 14.792], [9.771, 7.953, 21.155], [3.16, 2.537, 18.709], [1.799, 4.454, 20.974], [8.303, 7.952, 22.544], [3.052, 0.944, 22.552], [7.032, 0.935, 18.912], [3.251, 6.188, 18.964], [7.046, 4.459, 20.958], [4.669, 2.732, 17.245], [4.203, 9.694, 22.977], [0.797, 4.43, 17.48], [9.449, 9.702, 22.97], [8.299, 0.952, 22.541], [7.043, 0.952, 20.955], [3.24, 1.259, 16.254], [0.708, 6.19, 19.313], [9.772, 0.955, 21.157], [4.516, 0.945, 21.156], [5.904, 6.2, 19.153], [8.409, 6.264, 19.154], [4.522, 4.448, 21.164], [3.052, 7.944, 22.553], [5.824, 2.756, 19.271], [2.223, 4.447, 18.889], [8.3, 4.451, 22.544], [9.958, 9.609, 17.462], [5.634, 9.697, 21.445], [0.408, 0.983, 17.587], [6.199, 0.654, 14.272], [0.676, 7.931, 17.385], [1.796, 0.956, 20.967], [4.52, 7.945, 21.162], [0.608, 9.638, 19.326], [7.01, 6.203, 22.923], [4.881, 2.408, 11.981], [0.39, 6.202, 21.452], [5.639, 6.198, 21.45], [3.055, 4.445, 22.557], [1.892, 0.907, 18.904], [8.392, 9.908, 18.72], [2.433, 6.164, 14.585], [8.341, 2.492, 18.836], [6.689, 8.08, 14.785], [6.266, 7.325, 10.125], [3.422, 4.468, 17.002], [4.648, 9.7, 17.232], [5.994, 4.394, 17.246], [3.336, -0.113, 13.737], [0.666, 9.999, 12.567], [8.689, 4.525, 17.391], [6.85, 4.59, 15.004], [5.046, 0.32, 12.498], [0.596, 4.088, 13.617], [6.074, 7.981, 17.221], [9.967, 3.058, 9.459], [6.316, 1.815, 14.896], [0.445, 8.151, 11.528], [5.897, 9.672, 19.309], [9.563, 6.379, 14.664], [1.572, 4.279, 15.412], [8.207, 6.418, 14.706], [7.613, 2.316, 15.201]]}, "notes_on_the_results": {"known_limit": "Where our DFT code holds a lanthanide's 4f shell in the core, it uses pslibrary's PAW files with an added f projector. That projector was set by agreement with VASP, so a repeat in VASP isn't wholly independent. "}, "run_times": ["melt and quench of 2 cells with the learned potential PET-MAD, 64 runs (164 atoms): 3,274 to 5,510 s each on 4 vCPUs (AMD EPYC).", "r²SCAN relaxation in our DFT code, 128 runs (164 atoms): 138 to 979 s each on 16 vCPUs (AMD EPYC, Intel Xeon).", "HSE06 single point in our DFT code, 4 runs (164 atoms): 504 to 807 s each on 16 vCPUs (AMD EPYC)."]}